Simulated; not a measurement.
{"material": "amorphous Si₅₃Na₂₆Zr₁₂Ti₉ oxide", "nominal_atomic_percent": {"Na": 9.96, "O": 61.69, "Si": 20.31, "Ti": 3.45, "Zr": 4.6}, "how_its_cells_were_made": "The learned potential PET-MAD-S 1.6 cooled 6 melts of about 100 atoms (starting temperature 4000 to 4300 K) at 88 to 95 K/ps, with its pressure corrected to DFT's, to 45% of their starting temperature, and then to 300 K in a few ps. VASP, in r²SCAN+rVV10 without spin, then relaxed each glass's atoms and volume at 0 K. Springs kept the hot anions from pairing. So fast a quench leaves more disorder than a real glass has, and the composition may really crystallise or unmix.", "cell": "Number 1 of 6. One cell's values scatter about the glass's.", "atoms_in_the_cell": {"Na": 10, "O": 61, "Si": 20, "Ti": 3, "Zr": 5}, "structure": {"method": "A learned potential's quench, last relaxed in r²SCAN+rVV10 by our DFT code.", "cubic_cell_side_angstrom": 11.312, "positions_angstrom": {"Na": [[10.3, 11.12, 7.04], [7.68, 10.39, 0.42], [5.39, 7.89, 0.75], [6.85, 6.58, 9.18], [0.14, 9.65, 4.58], [3.52, 4.8, 10.55], [1.33, 9.46, 7.52], [9.39, 8.49, 8.67], [3.48, 0.34, 2.92], [7.68, 10.93, 3.84]], "O": [[8.9, 1.94, 10.01], [7.99, 8.06, 4.39], [4.52, 7.61, 4.93], [4.83, 4.34, 4.45], [10.89, 3.58, 10.58], [5.34, 4.35, 7.36], [2.54, 5.65, 6.11], [11.08, 5.73, 0.75], [4.18, 0.18, 0.74], [0.0, 0.98, 10.51], [3.08, 8.65, 9.15], [6.93, 9.46, 2.28], [9.76, 10.44, 3.15], [6.65, 1.43, 11.29], [8.6, 5.19, 1.42], [0.77, 1.8, 4.13], [6.61, 4.1, 2.52], [2.53, 7.01, 2.73], [2.09, 2.85, 9.05], [0.44, 6.99, 7.26], [6.7, 2.58, 8.83], [7.37, 11.28, 9.25], [3.79, 9.71, 6.07], [0.95, 11.19, 5.97], [1.57, 2.41, 6.5], [1.28, 10.07, 10.98], [9.14, 6.59, 6.42], [4.14, 2.53, 10.59], [8.77, 7.02, 10.42], [4.3, 1.95, 7.96], [0.68, 4.54, 7.68], [5.54, 9.69, 10.38], [6.1, 1.93, 6.28], [2.98, 0.34, 9.46], [2.35, 2.27, 2.13], [1.83, 4.3, 0.64], [10.89, 2.27, 8.29], [9.14, 7.93, 1.93], [6.81, 6.81, 2.41], [7.0, 8.82, 8.18], [3.23, 9.47, 3.42], [10.01, 10.24, 0.16], [1.89, 8.12, 5.19], [0.87, 8.97, 2.36], [4.73, 6.66, 10.13], [8.15, 5.43, 4.17], [1.84, 4.51, 3.37], [4.1, 4.25, 1.89], [10.33, 8.92, 6.33], [6.15, 10.45, 5.41], [4.59, 7.23, 7.53], [3.28, 8.76, 0.93], [5.12, 2.06, 2.65], [6.6, 6.66, 6.04], [2.55, 6.11, 8.72], [5.22, 10.5, 7.86], [10.86, 10.15, 8.92], [11.19, 3.1, 1.85], [3.22, 1.0, 5.09], [0.52, 0.44, 1.91], [10.99, 6.73, 4.7]], "Si": [[10.57, 7.38, 6.15], [7.73, 8.19, 2.74], [8.02, 6.65, 5.24], [0.78, 1.89, 2.52], [1.61, 1.19, 5.41], [3.34, 1.87, 9.32], [0.18, 4.19, 0.64], [3.32, 8.74, 4.88], [7.57, 5.37, 2.63], [10.49, 2.18, 9.88], [2.52, 3.9, 2.06], [0.98, 2.97, 7.86], [5.69, 2.79, 7.58], [1.57, 5.85, 7.46], [5.16, 3.65, 3.02], [6.28, 10.05, 9.02], [7.38, 1.5, 9.83], [11.2, 10.64, 10.37], [3.79, 7.21, 8.97], [2.43, 8.56, 2.25]], "Ti": [[4.97, 1.68, 0.74], [10.83, 10.2, 1.85], [9.46, 6.62, 0.64]], "Zr": [[1.54, 6.26, 4.27], [5.74, 8.77, 6.46], [3.26, 10.01, 10.63], [4.74, 5.68, 5.97], [4.78, 0.37, 6.22]]}}, "density": {"method": "The volume that VASP's r²SCAN+rVV10 gave after the learned potential's quench.", "known_error": "It was 4% from the measured density (root mean square) in 45 oxide glasses and dense films.", "g_per_cm3": 2.72}, "thermal_conductivity": {"method": "Calculated by the harmonic theory of Allen and Feldman, in r²SCAN+rVV10 without spin, by our plane-wave PAW DFT code. That relaxed the cell's atoms again at its volume, to 0.003 eV/Å, and found its force constants by perturbation theory, at 500 eV and Γ. They were interpolated to 4×4×4 wavevectors, with the long-ranged forces of the Born charges. A mode's diffusivity sums its couplings to the others by the heat flux, and we gave that sum's delta function a Gaussian's standard deviation of 1.3 meV, which is four spacings of the lower half of the modes. The modes have Bose–Einstein statistics, and the structure is frozen at every temperature. Anharmonicity, the long free paths of sound waves, any electrons' heat and a film's interfaces are left out.", "known_error": "It usually reads low, and it failed its check on films. For about 55 bulk oxide glasses at room temperature, it gave a median 0.8 of the measured value, and 0.65 to 1.1 for eight in ten. About a quarter of those were measured as diffusivities, which we multiplied by our own heat capacities. For 19 oxide and nitride films the median was 0.8 too, but that range was 0.5 to 1.6, and it predicted the changes between one laboratory's films no better than assuming none. In–Zn and In–Ga–Zn oxides read 0.45 to 0.75, and no oxide of Hf or Zr could be checked. Other temperatures are nearly unchecked, and the cold values can be much lower still, as Si₃N₄'s was at 100 K.", "at_300_k_w_per_m_k": 0.656, "along_x_y_and_z_at_300_k_w_per_m_k": [0.649, 0.63, 0.69], "by_temperature_w_per_m_k": {"100 K": 0.361, "150 K": 0.481, "200 K": 0.559, "250 K": 0.614, "300 K": 0.656, "400 K": 0.715, "500 K": 0.752, "600 K": 0.776}}, "dielectric_response": {"method": "Perturbation theory in r²SCAN+rVV10 by our DFT code, on a shifted 2×2×2 mesh, with the ions' part from the harmonic modes at Γ. One soft mode can dominate that part in a cell.", "known_error": "These weren't themselves checked against measurements. In 356 oxide cells both constants were a median 2% above those of a method in VASP, whose static constant erred by about 25% against measured oxides. That one was 1.6 to 1.8 times too high for five of nine films with much La or Zr, and only 0.4 to 0.6 of the four highest measured constants, those of Nb₂O₅, SrTa₂O₆, LaLuO₃ and a bismuth borate.", "electronic_dielectric_constant": 2.53, "static_dielectric_constant": 6.37, "mean_born_charges_e": {"Na": 1.1, "O": -1.75, "Si": 3.19, "Ti": 3.42, "Zr": 4.38}}, "run_times": ["r²SCAN+rVV10 relaxation, perturbation theory with a field and Allen–Feldman sums in our DFT code (99 atoms): 446 s on 16 vCPUs (AMD EPYC)."]}